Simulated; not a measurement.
{"formula": "MoO3", "space_group": "P6_3/m", "property": "electric field gradients and quadrupole couplings", "method": {"name": "r²SCAN", "program": "dft", "known_error": "In our tests on 74 crystals, 83 quadrupole couplings of various elements lay typically 10% from the measured ones, and within 25% four times in five, though small ones can be far off."}, "notes": ["The gradients are for atoms at rest. Vzz is the tensor's principal value of largest size. A coupling is the size of eQVzz/h, for the isotope's tabulated quadrupole moment Q (Stone, IAEA, INDC(NDS)-0833, 2021). A site's number counts its element's sites in the structure's order.", "The remaining notes are on the crystal's structure and ground state.", "In a wide-gap oxide of Ti, V, Nb, Ta, Mo or W, the gap in r²SCAN is typically 0 to 15% below the measured edge of absorption, by our tests."], "caution": "Some of these results are doubtful; see the notes after them.", "structure": {"cell": {"a": 10.745, "c": 3.692}, "sites": [["Mo", "6h", 0.1086, 0.461, 0.25], ["O", "6h", 0.0141, 0.2818, 0.25], ["O", "6h", 0.2153, 0.7155, 0.25], ["O", "6h", 0.5013, 0.422, 0.25]], "relaxed_in": "r²SCAN", "starting_structure": "a calculated one from the Open Quantum Materials Database"}, "values": {"sites": {"Mo": {"Vzz_1e21_V_per_m2": 5.34, "asymmetry": 0.94, "isotope": "95Mo", "quadrupole_coupling_size_MHz": 2.84, "highest_NQR_line_MHz": 0.759}, "O1": {"Vzz_1e21_V_per_m2": 5.03, "asymmetry": 0.29, "Vzz_axis": "along c", "isotope": "17O", "quadrupole_coupling_size_MHz": 3.11, "highest_NQR_line_MHz": 0.918}, "O2": {"Vzz_1e21_V_per_m2": -5.53, "asymmetry": 0.85, "Vzz_axis": "at right angles to c", "isotope": "17O", "quadrupole_coupling_size_MHz": 3.42, "highest_NQR_line_MHz": 0.928}, "O3": {"Vzz_1e21_V_per_m2": 6.44, "asymmetry": 1.0, "isotope": "17O", "quadrupole_coupling_size_MHz": 3.99, "highest_NQR_line_MHz": 1.06}}}, "ground_state": {"method": "r²SCAN", "program": "dft", "energy_above_hull_meV_per_atom": 45, "magnetic_order": "none"}, "notes_on_the_results": {"notes": ["By Löwdin's projections, O1's p orbital along the axis of Vzz holds 1.43 electrons, and the two across it 1.53 each on average; O2's p orbital along the axis of Vzz holds 1.66 electrons, and the two across it 1.52 each on average; O3's p orbital along the axis of Vzz holds 1.54 electrons, and the two across it 1.71 each on average. These counts move charge from anions to cations, so they compare only between sites with like neighbours, and to about 0.03 electron. In our tests an imbalance of under 0.2 electron followed the gradient poorly.", "Where the asymmetry is near 1, Vzz's sign and axis say little.", "The remaining notes are on the crystal's structure and ground state.", "The crystal lies 45 meV per atom above another structure of this formula, one from the Materials Project in space group P2_1/c.", "Another structure of this formula, a measured one (COD 9014987) in space group Pnma, lies 17 meV per atom below the crystal."]}, "run_times": {"this_property": ["r²SCAN single point with electric field gradients (24 atoms, 160 k-points): 8 s on 16 vCPUs (AMD EPYC).", "r²SCAN single point (24 atoms, 160 k-points): 11 s on 16 vCPUs (AMD EPYC).", "Together these used 5.1 vCPU-minutes."]}}